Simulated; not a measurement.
{"formula": "RuZnSn", "space_group": "I4/mmm", "property": "orbital make-up of the electronic states", "method": {"name": "r²SCAN, with Löwdin's projections of the states", "program": "our DFT code", "known_error": "In our tests on 61 crystals, our DFT code and VASP agreed within 0.05 eV on a centre and 1 point on a share nine times in ten, but another choice of orbitals often changes a share by 10 to 60% of itself, and typically moves a centre by 0.1 eV, or by 0.3 for an early metal's d and 0.7 for a metal's p."}, "notes": ["Our DFT code projects the states on free atoms' orbitals, made orthogonal by Löwdin's method, and our own script averages over energy, so counts and shares are approximate.", "A shell's centre is the mean energy of the middle 80% of its filled states, over all its element's atoms, and its marks are the means around their 10% and 90% points. Its count includes its share of the bonds, so a formally empty shell has one too.", "In our tests against measurement (in arXiv:1505.05245 and arXiv:2007.11150), r²SCAN put the d states of Zn and Cd 1.6 to 3.2 eV too high.", "Energies are from the Fermi level, and states are counted down to −12 eV, or −17 for Zn 3d, Sn 5s and Sn 5p. A shell may have gaps between its marks, so its centre is a mean and needn't be a level. Weight in a distant band can pull a mark far out, and the centre too.", "Densities of states are of both spins, and are converged to about 5%, except beside narrow peaks and in dips. Those at the Fermi level are averaged over about 0.1 eV, so beside a steep edge they take in its tail.", "The rest of the states lies in shells that aren't named, such as most elements' outer s, or in no orbital, as between the atoms. Most metals' empty p shells aren't projected on, so their neighbours' counts and shares take in part of that weight.", "These states are calculated without spin–orbit coupling, which would split Sn 5p.", "The remaining notes are on the crystal's structure and ground state.", "The magnetic orders were compared without spin–orbit coupling, which is strong on Ru, and can change which is lowest."], "caution": "The crystal's structure or ground state is in some doubt; see the notes after the results.", "values": {"filled_shells": {"Ru 4d": {"electrons_per_atom": 7.8, "centre_eV": -2.24, "lower_mark_eV": -4.9, "upper_mark_eV": -0.7}, "Zn 3d": {"electrons_per_atom": 10.0, "centre_eV": -7.59, "lower_mark_eV": -8.1, "upper_mark_eV": -7.0}, "Sn 5s": {"electrons_per_atom": 1.4, "centre_eV": -7.66, "lower_mark_eV": -10.2, "upper_mark_eV": -3.9}, "Sn 5p": {"electrons_per_atom": 2.6, "centre_eV": -3.58, "lower_mark_eV": -8.0, "upper_mark_eV": -1.2}}, "states_at_the_fermi_level_per_eV_per_atom": 0.56, "mean_states_per_eV_per_atom_in_ranges_from_the_fermi_level": {"−1.5 to 0 eV": 0.6, "−0.3 to 0 eV": 0.58, "0 to 0.3 eV": 0.45, "0 to 1.5 eV": 0.4}, "shares_at_the_fermi_level_percent": {"Ru 4d": 71, "Sn 5p": 15, "Sn 5s": 3, "Zn 3d": 1, "the rest": 10}, "states_at_the_fermi_level_per_eV_per_atom_of_its_element": {"Ru 4d": 1.21, "Zn 3d": 0.012, "Sn 5s": 0.055, "Sn 5p": 0.25}}, "structure": {"cell": {"a": 3.705, "c": 14.558}, "sites": [["Ru", "4e", 0, 0, 0.1222], ["Zn", "4c", 0, 0.5, 0], ["Sn", "4e", 0, 0, 0.3137]], "relaxed_in": "r²SCAN", "starting_structure": "a calculated one from the Alexandria database"}, "ground_state": {"method": "r²SCAN", "program": "our DFT code", "energy_above_hull_meV_per_atom": 61, "magnetic_order": "antiferromagnetic", "kind_of_order_is_decided_in_this_method": false}, "notes_on_the_results": {"notes": ["Within 1.5 eV of the Fermi level the density of states, per eV and atom and averaged over about 0.1 eV, is highest (0.97) at −1.20 eV. Within 1.5 eV of the Fermi level it is lowest (0.31) at −0.80 eV.", "The remaining notes are on the crystal's structure and ground state.", "The magnetic order is undecided, since the lowest states are too close to rank with confidence. Only some starts reach its moments, and DFT often gives such a metal moments that the real one lacks, so this one's may not be real."]}, "run_times": {"this_property": ["Our DFT code, r²SCAN single point with density of states, 3 runs (12 atoms, 1,620-point k-mesh for the density of states, spin-polarised): from 46 s to 85 s (both of those: 300 k-points) on 16 vCPUs (AMD EPYC), summing to 3.1 min."]}}